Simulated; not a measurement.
{"property": "adsorption energy", "adsorbate": "Ru(chd)(CO)3", "adsorbate_name": "tricarbonyl(1,3-cyclohexadiene)ruthenium", "adsorbate_formula": "C9H8O3Ru", "surface": "TiN(111), with a full layer of O in the places of the next N, and H on one O in three", "series": ["Adsorption of compounds of Ru on TiN(111), with a full layer of O in the places of the next N, and H on one O in three, changing the ligands", "Adsorption of Ru(chd)(CO)3 on the metals, nitrides and oxides that meet in selective deposition, changing the surface", "Adsorption of Ru(chd)(CO)3 on TiN(111), changing how the surface is ended"], "definition": "The energy of the slab with one adsorbate, less those of the relaxed clean slab and the free adsorbate, so that a negative one means binding. It has no zero-point, thermal or spin–orbit term.", "method": "Plane-wave PAW DFT, with a dipole correction and Gaussian smearing of 0.2 eV, extrapolated to none. r²SCAN+rVV10 relaxed the slabs at a cutoff of 570 eV with a shifted 2×2 mesh, and their energies are single points with a shifted 3×3 mesh. rev-vdW-DF2 and vdW-DF2 each relaxed the lowest structure and its references again, with no search of its own (so a looser form may be lower in it) and with the slab scaled to its own lattice, at 510 eV (570 for vdW-DF2). The free adsorbate is in a box, at Γ with 0.01 eV of smearing, relaxed from a conformer that the learned potential OrbMol chose. The DFT code's cutoffs are the middle of a smooth edge, and its single points have its search for lower electronic states. The slab's runs have no spin, and that with the adsorbate was tested for a magnetic state.", "slab": "The slab was cut from the bulk crystal, with 7 atomic layers, of which 4 are Ti. The lowest 3 are held at the bulk's places. A held layer of O covers its back. Its cell has 48 Ti, 36 N, 24 O and 4 H, and one adsorbate on one side, which is 1.08 per nm².", "search": "The learned potential PET-MAD with D3 and another learned potential proposed poses from 240 starts and 48 further moves. DFT took a few steps in 14 trials, and went on to relax 4. The search was for the whole molecule, and didn't look for its reactions, whose products may lie much lower. A further search with PET-MAD, from 80 more starts, let the molecule's ligands slip on its metal, and DFT's trials include its best whole poses. Starts were put in contact, so a barrier may lie between the gas and a structure here.", "known_errors": "This sort of face wasn't checked against measurements. On others r²SCAN+rVV10 mostly bound small adsorbates too strongly, with mean errors of 23% for atoms, radicals and CO on bare metals, 31% for other molecules there and 41% on bare conducting compounds. Against the RPA on its own structures, on Cu, Ru, Mo and TiN, r²SCAN+rVV10 bound molecules more strongly by 0.42 eV on average (44%, in 38 cases), and atoms and radicals by 0.45 eV (12%, in 17). rev-vdW-DF2 did so by 21% and 13%. In 70 random cases, two searches that were at least as thorough as this one differed by over 0.05 eV in five (by up to 1.2 eV, or about 50%), and in a sixth only one of them found a minimum with the molecule whole. So a lower structure is missed in a few per cent or more. In 25 cases, 1.3 to 2 times the area moved the energy by 0.02 eV on average (1%), and 0.19 at most. On ten metallic faces two more held layers moved CO's and O's energies by 0.06 eV on average (2%), and by 0.13 at most.", "notes": ["The full, ordered layer is an idealised ending."], "adsorption_energy_eV": {"r²SCAN+rVV10": -0.9, "rev-vdW-DF2": -0.74, "vdW-DF2": -0.72}, "agreement": "The 3 functionals agree on the sign. They span 0.18 eV, or 20% of r²SCAN+rVV10's value.", "log10_of_the_desorption_rate_per_s": {"about": "Only an estimate, which takes the binding energy for the barrier. Its prefactor of 1e16 per second is assumed, and could be off by two or three powers of ten. Each 0.1 eV of error in the energy is about another, and r²SCAN+rVV10 mostly binds too strongly, so the true rate is probably higher, and may lie outside the range. A reaction may come first.", "150 °C": {"r²SCAN+rVV10": 5, "range_over_the_functionals": [5, 7]}, "300 °C": {"r²SCAN+rVV10": 8, "range_over_the_functionals": [8, 10]}}, "in_r²SCAN+rVV10": {"geometry": {"about": "A bond here is a distance within 0.4 Å of the sum of two covalent radii, or 0.3 Å with H.", "binding": "No atom of it is within bonding distance of the surface. It accepts 1 hydrogen bond.", "hydrogen_bonds_ang": [{"surface O–H···O": 2.25}], "height_of_its_lowest_O_over_the_outermost_O_ang": 2.59, "its_most_changed_bonds_free_and_adsorbed_ang": {"Ru–C": [[2.195, 2.22], [2.194, 2.219], [2.223, 2.232], [2.224, 2.232]]}, "largest_move_in_the_slab_but_for_H_ang": {"O": 0.03}, "shortest_distance_to_its_periodic_images_ang": 5.01}, "parts_of_the_energy_eV": {"straining_the_slab": 0.04, "straining_the_adsorbate": 0.06, "between_its_periodic_images_without_the_slab": -0.03, "joining_the_two_in_those_shapes": -0.97}, "rVV10's_term_within_the_whole_eV": -0.55, "bader_charges_e": {"net_on_the_adsorbate's_atoms": 0.04, "at_its_closest_bonds_before_and_after": {"surface H (which had bonds to 1 O)": [0.61, 0.62], "adsorbate O (which had bonds to 1 C)": [-1.19, -1.2]}}, "dipole_of_the_free_adsorbate_debye": 3.11, "work_function_clean_and_covered_eV": [3.53, 3.54], "other_relaxed_structures": [{"binding": "No atom of it is within bonding distance of the surface, and it has no ordinary hydrogen bond.", "energy_from_the_same_zero_eV": -0.88}, {"binding": "No atom of it is within bonding distance of the surface. It accepts 2 hydrogen bonds.", "energy_from_the_same_zero_eV": -0.82}], "structure": {"about": "In Å, from the slab's nearest atom, with z along the outward normal.", "cell_ang": [[10.347, 0.0, 0.0], [-5.174, 8.961, 0.0], [0.0, 0.0, 31.0]], "adsorbate": ["Ru 0.06 0.65 2.59", "C 0.89 -1.69 4.42", "C -0.64 -1.73 4.43", "C -1.21 -1.08 3.18", "C -0.60 -1.36 1.92", "C 0.81 -1.32 1.91", "C 1.42 -1.02 3.17", "H 1.30 -2.71 4.47", "H 1.27 -1.17 5.30", "H -1.00 -2.77 4.48", "H -1.04 -1.23 5.31", "H -2.29 -0.94 3.18", "H -1.18 -1.50 1.01", "H 1.39 -1.43 1.00", "H 2.48 -0.82 3.16", "C 0.05 1.38 4.34", "O 0.04 1.74 5.43", "C -1.32 1.79 1.89", "O -2.12 2.55 1.59", "C 1.39 1.84 1.88", "O 2.16 2.63 1.57"], "nearest_atoms_of_the_slab": ["H 0.00 0.00 0.00", "H 2.58 4.20 0.02", "H -2.58 4.20 0.02", "O 2.59 -1.67 -1.04", "O -2.58 -1.67 -1.04", "O 0.00 -0.15 -0.96", "O 0.00 -3.16 -1.05", "O -2.59 1.31 -1.06", "O 2.58 1.31 -1.06", "O 2.59 4.29 -0.94", "O -2.59 4.29 -0.94", "Ti 0.90 -1.73 -2.08", "O 0.00 2.80 -1.05", "Ti -1.80 -0.18 -2.08", "Ti -1.68 -3.09 -2.06", "Ti -1.68 2.74 -2.08", "Ti 3.37 -0.17 -2.08", "Ti 3.49 2.74 -2.08"]}}, "as_the_other_functionals_relaxed_it": {"rev-vdW-DF2": {"lattice_longer_by_percent": 0.1, "binding": "No atom of it is within bonding distance of the surface, and it has no ordinary hydrogen bond.", "distance_from_its_Ru_to_H_ang": 2.7}, "vdW-DF2": {"lattice_longer_by_percent": 2.5, "binding": "No atom of it is within bonding distance of the surface, and it has no ordinary hydrogen bond.", "distance_from_its_Ru_to_H_ang": 2.86}}, "orbital_levels_from_the_vacuum_eV": {"about": "An empty level within 1.2 eV of the vacuum is left out.", "r²SCAN+rVV10": {"free_adsorbate": {"highest_filled": -5.76, "lowest_empty": -1.55}}}, "runs_below": "They are those on the slab with its adsorbate, and any that ran out of memory. The references' had like inputs, and are left out with their warnings. The first steps were stopped after six on purpose, which the DFT code can call a failure.", "run_times": ["relaxations with a learned potential, and not DFT (133 atoms): 61 s on one shared H100.", "search for poses with the learned potential PET-MAD-S 1.6.0 and D3, 2 runs (133 atoms): 951 to 1,819 s each on 16 vCPUs (AMD EPYC, Intel Xeon).", "r²SCAN+rVV10 first steps from several poses in the DFT code, 4 runs (133 atoms): 551 to 1,288 s each on 8 vCPUs (AMD EPYC).", "r²SCAN+rVV10 relaxation, 6 runs (133 atoms): 103 to 883 s each on 8 vCPUs (AMD EPYC, Intel Xeon).", "r²SCAN+rVV10 single point (133 atoms): 1,395 s on 16 vCPUs (AMD EPYC).", "r²SCAN+rVV10 single point, 3 runs (133 atoms): 791 to 890 s each on 8 vCPUs (AMD EPYC).", "run in the DFT code that needed more memory: 444 s on 8 vCPUs (AMD EPYC).", "rev-vdW-DF2 relaxation (133 atoms): 686 s on 8 vCPUs (AMD EPYC).", "rev-vdW-DF2 single point (133 atoms): 158 s on 8 vCPUs (AMD EPYC).", "vdW-DF2 relaxation (133 atoms): 883 s on 8 vCPUs (AMD EPYC).", "vdW-DF2 single point (133 atoms): 104 s on 16 vCPUs (AMD EPYC)."]}